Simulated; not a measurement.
{"formula": "SrCu2Al5", "space_group": "Immm", "property": "relaxed structure and formation energy", "method": {"name": "r²SCAN", "program": "dft", "known_error": "On alloys and other crystals with few anions or none in our tests, it missed measured formation enthalpies by 0.05 eV per atom and volumes by 1.5% on average. Its competing phases and elements may have used one too. Put on one zero, their energies agreed within 0.13 meV per atom in nine of ten, but about one magnetic run in fifty ended in another state."}, "notes": ["A learned potential took the relaxation's first steps, and DFT finished it. No distortion of lower symmetry was looked for, except any that an order of spins or orbitals brings, so the crystal may be unstable against one.", "The hull is built from a list of measured and predicted phases of these elements, in the same method. Most of those were relaxed by a learned potential and then loosely by DFT, which in a few left the potential's cell as it was.", "In our tests the cohesive energies of 22 transition metals missed by 0.4 eV per atom on average, and a compound carries its elements' errors in proportion.", "The states at the Fermi level are averaged over about 0.1 eV.", "A label such as Al1 counts that element's sites, in the structure's order.", "The formation energy is relative to fcc Sr (ferromagnetic in r²SCAN, unlike the real metal; the moments lower it by about 8 meV per atom), fcc Cu and fcc Al.", "Our list of phases has no other structure of this formula, so none was compared."], "values": {"formation_energy_eV_per_atom": -0.324, "energy_above_hull_meV_per_atom": 0, "cohesive_energy_eV_per_atom": 3.77, "band_gap_eV": 0.0, "states_at_fermi_level_per_eV_per_atom": 0.25, "unenhanced_sommerfeld_coefficient_mJ_per_K2_per_mol_of_atoms": 0.58, "density_g_per_cm3": 4.07, "volume_Å3_per_atom": 17.82, "magnetic_order": "none", "dimensions_of_bonding": 3, "is_polar": false, "nearest_neighbours_Å": {"Cu–Al": 2.37, "Sr–Cu": 3.23}, "neighbours": {"Sr": "4 Cu at 3.23 Å and 14 Al (8 at 3.39, 2 at 3.61 and 4 at 3.63 Å)", "Cu": "7 Al (1 at 2.37, 2 at 2.48 and 4 at 2.57 Å) and 2 Sr at 3.23 Å", "Al1": "2 Cu at 2.37 Å (180° apart), 8 Al at 2.86 Å and 2 Sr at 3.61 Å", "Al2": "3 Cu (1 at 2.48 and 2 at 2.57 Å), 6 Al at 2.69 to 3.04 Å and 3 Sr (2 at 3.39 and 1 at 3.63 Å)"}, "lowest_mixture_of_other_formulas": [{"formula": "SrAl4", "space_group": "I4/mmm", "share_of_atoms": 0.469, "formation_energy_eV_per_atom": -0.26, "structure_is_from": "the Materials Project"}, {"formula": "SrCu7Al6", "space_group": "Cmcm", "share_of_atoms": 0.438, "formation_energy_eV_per_atom": -0.351, "structure_is_by_analogy": true}, {"formula": "CuAl2", "space_group": "Fm-3m", "share_of_atoms": 0.094, "formation_energy_eV_per_atom": -0.211, "structure_is_from": "the Materials Project"}], "energy_above_that_mixture_meV_per_atom": -29}, "structure": {"cell": {"a": 4.032, "b": 7.225, "c": 9.789}, "sites": [["Sr", "2a", 0, 0, 0], ["Cu", "4j", 0.5, 0, 0.2581], ["Al", "2d", 0.5, 0, 0.5], ["Al", "8l", 0, 0.186, 0.3446]], "relaxed_in": "r²SCAN", "before_relaxation": {"source": "a calculated one, made by putting other elements into a structure from the Materials Project or the Crystallography Open Database and relaxing it with the learned potential PET-OMat", "space_group": "Immm", "cell": {"a": 4.057, "b": 7.249, "c": 9.8}, "sites": [["Sr", "2a", 0, 0, 0], ["Cu", "4j", 0.5, 0, 0.2569], ["Al", "2d", 0.5, 0, 0.5], ["Al", "8l", 0, 0.187, 0.3472]]}}, "notes_on_the_results": {"notes": ["The relaxed crystal is itself among the listed phases, one from Alexandria.", "No moments survive from a start with parallel spins."]}, "run_times": {"relaxation_and_ground_state": ["The learned potential PET-MAD, first guess at the structure, which DFT may not use (8 atoms): 12 s on 4 vCPUs (AMD EPYC).", "r²SCAN single point, 4 runs (8 atoms): from 9 s (72 k-points, spin-polarised) to 18 s (640 k-points) on 4 vCPUs (AMD EPYC), summing to 48 s.", "r²SCAN relaxation, 2 runs (8 atoms): 6 s (288 k-points, 5 steps) and 14 s (640 k-points, 4 steps) on 16 vCPUs (AMD EPYC).", "r²SCAN single point with band energies (8 atoms, 320 k-points, bands at 244 k-points): 11 s on 16 vCPUs (AMD EPYC).", "Together these used 12 vCPU-minutes."]}}